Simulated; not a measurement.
{"formula": "K3(B12H12)Br", "space_group": "R-3m", "property": "Seebeck coefficient against doping and temperature", "of": {"carriers": "holes"}, "method": {"name": "Boltzmann equation at a constant relaxation time, on HSE06's bands with spin–orbit coupling, as our own script fitted them to its levels and r²SCAN's", "program": "The DFT code and BoltzTraP2 26.3.1", "known_error": "In our only tests with gaps over 1 eV in r²SCAN, on three oxides and TiCoSb, whose gaps reach 2.2 eV, it fell short of all 14 measured coefficients, typically by a third."}, "notes": ["BoltzTraP2 interpolated the bands from 76 k-points that symmetry leaves distinct, and misses further points near the edges by about 1 meV.", "Each mass is that of one parabolic band with as many holes and the same conductivity or Seebeck coefficient.", "The values without an axis are for grains of all orientations side by side.", "While one sign of carrier conducts, the coefficient depends on how the relaxation time changes with energy, and not on its length. The second set of values has scattering in proportion to the density of states, which in doped crystals missed measurements by more, nearly always falling short, and sometimes had the wrong sign.", "Doping only moves the Fermi level in the static crystal's bands, which is crude at 10²¹ per cm³. Phonon drag and polarons are left out, and whether the crystal can be so doped or so heated isn't calculated.", "The remaining notes are on the crystal's structure and ground state.", "The gap in r²SCAN is typically 20 to 30% too narrow, by our tests."], "caution": "Some of these results are doubtful; see the notes after them.", "structure": {"cell": {"a": 9.975, "c": 11.077}, "sites": [["K", "9d", 0.5, 0, 0.5], ["B", "18h", 0.0591, 0.9409, 0.379], ["B", "18h", 0.0959, 0.9041, 0.5289], ["H", "18h", 0.1006, 0.8994, 0.293], ["H", "18h", 0.1638, 0.8362, 0.5513], ["Br", "3a", 0, 0, 0]], "relaxed_in": "r²SCAN", "starting_structure": "a calculated one from the Materials Project"}, "values": {"net_doping_per_cm3": [1e+18, 1e+19, 1e+20, 1e+21], "seebeck_coefficient_microvolt_per_K": {"300 K": [719, 520, 323, 127], "600 K": [772, 573, 375, 175], "900 K": [796, 598, 399, 198]}, "seebeck_coefficient_with_scattering_by_density_of_states_microvolt_per_K": {"300 K": [669, 471, 276, 97], "600 K": [749, 551, 353, 159], "900 K": [786, 588, 389, 192]}, "seebeck_coefficient_by_axis_microvolt_per_K": {"a": {"300 K": [711, 513, 315, 121], "600 K": [769, 570, 372, 173], "900 K": [795, 597, 398, 198]}, "c": {"300 K": [751, 552, 353, 148], "600 K": [781, 582, 383, 180], "900 K": [798, 599, 400, 198]}}, "conductivity_over_relaxation_time_1e18_per_ohm_m_s": {"300 K": [0.0066, 0.066, 0.64, 5.3], "600 K": [0.0038, 0.038, 0.37, 3.3], "900 K": [0.0026, 0.026, 0.26, 2.3]}, "conductivity_over_relaxation_time_by_axis_1e18_per_ohm_m_s": {"a": {"300 K": [0.008, 0.079, 0.77, 6.1], "600 K": [0.0044, 0.044, 0.43, 3.7], "900 K": [0.003, 0.03, 0.3, 2.7]}, "c": {"300 K": [0.0038, 0.038, 0.38, 3.6], "600 K": [0.0026, 0.026, 0.25, 2.3], "900 K": [0.0018, 0.018, 0.18, 1.6]}}, "fermi_level_below_the_valence_band_top_eV": {"300 K": [-0.16, -0.1, -0.04, 0.03], "600 K": [-0.38, -0.26, -0.14, -0.02], "900 K": [-0.62, -0.44, -0.26, -0.07]}, "conductivity_mass_in_electron_masses": {"300 K": [4.3, 4.3, 4.4, 5.3], "600 K": [7.5, 7.5, 7.6, 8.7], "900 K": [11, 11, 11, 12]}, "seebeck_mass_in_electron_masses": {"300 K": [5.7, 5.7, 5.7, 4.8], "600 K": [4.3, 4.3, 4.3, 3.8], "900 K": [3.5, 3.5, 3.4, 3.2]}, "highest_power_factor_over_relaxation_time_1e10_W_per_m_K2_s": {"300 K": 10, "600 K": 10, "900 K": 9.2}, "doping_at_that_power_factor_per_cm3": {"300 K": 5e+20, "600 K": 8e+20, "900 K": 1e+21}, "seebeck_coefficient_at_that_power_factor_microvolt_per_K": {"300 K": 192, "600 K": 195, "900 K": 198}, "gap_of_these_bands_eV": 6.08}, "ground_state": {"method": "r²SCAN", "program": "dft", "energy_above_hull_meV_per_atom": 4, "magnetic_order": "none"}, "notes_on_the_results": {"notes": ["The bands are r²SCAN's, corrected by a fit to HSE06's own levels at 36 k-points. Near the edges the fit misses a point that is left out of it by about 3 meV, on average.", "The bands have a gap of 6.08 eV, against a gap of 5.41 eV in r²SCAN with spin–orbit coupling.", "Within 0.3 eV of their top, the valence bands have maxima at the zone-boundary point k = (0.5, 0, 0.5) (3 valleys), at a point near k = (0.4, 0, 0.1) (one valley, 0.13 eV lower) and at the zone-boundary point k = (0, 1, 0.5) (one valley, 0.13 eV lower). Here k is in the reciprocal axes of the conventional cell. Valleys with a barrier of under 15 meV between them count as one.", "The highest power factor is sought among the dopings of 10¹⁷ to 10²¹ per cm³ that give the coefficient the carriers' own sign, and leave the Fermi level within 0.5 eV of the gap. At 900 K it is still rising at one of those limits."]}, "run_times": {"this_property": ["r²SCAN+SOC single point with band energies, 4 runs (28 atoms, 32 k-points): from 10 s (bands at 6 k-points) to 22 s (bands at 67 k-points) on 16 vCPUs, summing to 62 s.", "Gaussian-process model of a hybrid's correction to the bands, 3 runs: 1 to 2 s each on 4 vCPUs (Intel Xeon), summing to 4 s.", "HSE06+SOC single point with band energies, 2 runs (28 atoms, 3×3×3 k-mesh, light settings): 2.1 min (bands at 12 k-points) and 2.9 min (bands at 18 k-points) on 16 vCPUs (AMD EPYC).", "BoltzTraP2, band interpolation and Boltzmann transport (28 atoms, 15 bands, 76 irreducible k-points): 4 s on 4 vCPUs (Intel Xeon).", "BoltzTraP2, band interpolation and search for valleys (28 atoms, 15 bands, 76 irreducible k-points): 2 s on 4 vCPUs (Intel Xeon).", "Together these used 98 vCPU-minutes."]}}